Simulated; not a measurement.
{"formula": "NiSn4", "space_group": "Fddd", "property": "electric field gradients and quadrupole couplings", "method": {"name": "r²SCAN", "program": "our DFT code", "known_error": "In our tests on 74 crystals, 83 quadrupole couplings of various elements lay typically 10% from the measured ones, and within 25% four times in five, though small ones can be far off."}, "notes": ["The gradients are for atoms at rest. Vzz is the tensor's principal value of largest size. A coupling is the size of eQVzz/h, for the isotope's tabulated quadrupole moment Q (Stone, IAEA, INDC(NDS)-0833, 2021).", "Spin–orbit coupling is left out, which can move the gradients at and beside Sn. In our tests it moved some heavy elements' by next to nothing, and Bi's in Bi₂Se₃ by over half.", "The gradient at Ni is less sure than the known error says. In our repeats of gradients over 0.3 × 10²¹ V/m² that passed our other checks, our DFT code's and VASP's sizes differed by over a quarter at 17 of 48 sites of Ni and 12 of 44 of Ir, against 4% of all others.", "The remaining notes are on the crystal's structure and ground state.", "r²SCAN puts grey tin, the reference for Sn, about 0.1 eV per atom too far below white tin, the metal (against the real difference in Mehl et al., arXiv:2010.07168). So a metal's formation energy can be about 0.1 eV too high for each Sn atom, as our fit to measured intermetallics also finds, with a wide scatter. That changes its energy above the hull only where elemental Sn is a competing phase."], "caution": "Some of these results are doubtful; see the notes after them.", "structure": {"origin_choice": 2, "cell": {"a": 6.722, "b": 11.115, "c": 12.652}, "sites": [["Ni", "8a", 0.125, 0.125, 0.125], ["Sn", "32h", 0.0885, 0.3449, 0.0116]], "relaxed_in": "r²SCAN", "starting_structure": "a calculated one from the Open Quantum Materials Database"}, "values": {"sites": {"Ni": {"Vzz_1e21_V_per_m2": -1.3, "asymmetry": 0.83, "Vzz_axis": "along b", "isotope": "61Ni", "quadrupole_coupling_size_MHz": 5.09, "highest_NQR_line_MHz": 2.82}, "Sn": {"Vzz_1e21_V_per_m2": -11.0, "asymmetry": 0.55}}}, "ground_state": {"method": "r²SCAN", "program": "our DFT code", "energy_above_hull_meV_per_atom": 105, "magnetic_order": "none"}, "notes_on_the_results": {"notes": ["By Löwdin's projections, Ni's d orbitals hold 8.94 electrons, and dxy + dx²−y² − (dxz + dyz)/2 − dz² is −0.09, with z along the axis of Vzz. These counts move charge from anions to cations, so they compare only between sites with like neighbours, and to about 0.03 electron. A positive imbalance makes Vzz more positive, but uneven p orbitals, which aren't counted, often outweigh it.", "At Sn, a coarser mesh of k-points may change the gradient by up to a quarter, or by 0.04 × 10²¹ V/m² where it is small.", "Where the asymmetry is near 1, Vzz's sign and axis say little.", "The remaining notes are on the crystal's structure and ground state.", "The crystal's relaxation moved far from the starting structure.", "The crystal's relaxation began in space group Fdd2 with 10 atoms in the primitive cell, and ended within 0.03 Å of the higher symmetry of space group Fddd.", "Another structure of this formula, one built by analogy in space group Ccce, lies 22 meV per atom below the crystal."]}, "run_times": {"this_property": ["Our DFT code, r²SCAN single point with electric field gradients, 2 runs (10 atoms): 44 s (864 k-points) and 70 s (1,920 k-points) on 16 vCPUs (Intel Xeon).", "Our DFT code, r²SCAN single point (10 atoms, 384 k-points): 36 s on 4 vCPUs (AMD EPYC).", "Together these used 33 vCPU-minutes."]}}